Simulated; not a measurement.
{"formula": "CsNbB2O6", "space_group": "Pmn2_1", "property": "Raman spectrum", "method": {"name": "harmonic modes at Γ, from force constants, Born charges and Raman tensors by perturbation theory in r²SCAN, with Placzek's formula for a powder's areas at 532 nm and 300 K, off resonance", "program": "The DFT code, with our own scripts for the modes, their symmetries and their areas", "known_error": "In our tests on 40 insulators, half of 110 measured Raman lines were met within 1.4%, and nine in ten within 7%; the line of largest area was the one that is measured strongest in 8 of 10 crystals (whose spectra we took from memory), and no efficiency was set against a measured one."}, "notes": ["Strongest means of largest area. Widths aren't calculated, and a narrow line may stand taller.", "Only a few kinds of bond are examined in naming a mode's motion, so it may also stretch others.", "Polar modes are given at their transverse frequencies, with only the Raman area that is scattered within about 15 cm⁻¹ of those. Their longitudinal and oblique waves scatter at other frequencies, and are left out of the lines, the total and the shares.", "Stability away from Γ wasn't calculated.", "The remaining notes are on the crystal's structure and ground state.", "In a wide-gap oxide of Ti, V, Nb, Ta, Mo or W, the gap in r²SCAN is typically 0 to 15% below the measured edge of absorption, by our tests."], "values": {"lines_allowed_by_symmetry": 57, "strongest_line_cm-1": 678, "strongest_line_percent_of_area": 62, "strongest_line_efficiency_1e-9_per_cm_per_sr": 830, "total_efficiency_1e-9_per_cm_per_sr": 1300, "lines": [{"frequency_cm-1": 21, "symmetry": "A2", "area_percent_of_strongest": null, "kinetic_energy_and_motion": "O 48%, Cs 38%"}, {"frequency_cm-1": 40, "symmetry": "A1", "area_percent_of_strongest": null, "kinetic_energy_and_motion": "Cs 76%"}, {"frequency_cm-1": 50, "symmetry": "B2", "area_percent_of_strongest": "<1", "kinetic_energy_and_motion": "Cs 81%"}, {"frequency_cm-1": 65, "symmetry": "A1", "area_percent_of_strongest": "<1", "kinetic_energy_and_motion": "Cs 48%, Nb 29%, O 23%"}, {"frequency_cm-1": 66, "symmetry": "B2", "area_percent_of_strongest": "<1", "kinetic_energy_and_motion": "Cs 76%"}, {"frequency_cm-1": 70, "symmetry": "A2", "area_percent_of_strongest": "<1", "kinetic_energy_and_motion": "Cs 60%, O 27%"}, {"frequency_cm-1": 75, "symmetry": "B1", "area_percent_of_strongest": "<1", "kinetic_energy_and_motion": "Cs 61%, O 19%, Nb 17%"}, {"frequency_cm-1": 76, "symmetry": "A1", "area_percent_of_strongest": "<1", "kinetic_energy_and_motion": "Cs 36%, Nb 33%, O 29%"}, {"frequency_cm-1": 113, "symmetry": "A1", "area_percent_of_strongest": "<1", "kinetic_energy_and_motion": "O 80%, B 16%"}, {"frequency_cm-1": 117, "symmetry": "B2", "area_percent_of_strongest": "<1", "kinetic_energy_and_motion": "O 81%; bends B₂O₅ groups"}, {"frequency_cm-1": 164, "symmetry": "A2", "area_percent_of_strongest": "<1", "kinetic_energy_and_motion": "O 86%; turns B₂O₅ groups"}, {"frequency_cm-1": 170, "symmetry": "B1", "area_percent_of_strongest": "<1", "kinetic_energy_and_motion": "O 89%"}, {"frequency_cm-1": 185, "symmetry": "B1", "area_percent_of_strongest": "<1", "kinetic_energy_and_motion": "O 96%; bends B₂O₅ groups"}, {"frequency_cm-1": 201, "symmetry": "B1", "area_percent_of_strongest": "<1", "kinetic_energy_and_motion": "O 86%; turns B₂O₅ groups"}, {"frequency_cm-1": 201, "symmetry": "A2", "area_percent_of_strongest": "<1", "kinetic_energy_and_motion": "O 62%, Nb 36%"}, {"frequency_cm-1": 201, "symmetry": "A1", "area_percent_of_strongest": "<1", "kinetic_energy_and_motion": "O 94%"}, {"frequency_cm-1": 204, "symmetry": "B2", "area_percent_of_strongest": "<1", "kinetic_energy_and_motion": "O 72%, Nb 26%"}, {"frequency_cm-1": 213, "symmetry": "A2", "area_percent_of_strongest": "<1", "kinetic_energy_and_motion": "O 99%; bends B₂O₅ groups"}, {"frequency_cm-1": 217, "symmetry": "B2", "area_percent_of_strongest": "<1", "kinetic_energy_and_motion": "O 88%"}, {"frequency_cm-1": 244, "symmetry": "B2", "area_percent_of_strongest": "<1", "kinetic_energy_and_motion": "O 62%, Nb 33%"}, {"frequency_cm-1": 248, "symmetry": "A1", "area_percent_of_strongest": 4, "kinetic_energy_and_motion": "O 89%"}, {"frequency_cm-1": 262, "symmetry": "A1", "area_percent_of_strongest": 24, "kinetic_energy_and_motion": "O 71%, Nb 27%"}, {"frequency_cm-1": 273, "symmetry": "B2", "area_percent_of_strongest": "<1", "kinetic_energy_and_motion": "O 81%"}, {"frequency_cm-1": 287, "symmetry": "B1", "area_percent_of_strongest": "<1", "kinetic_energy_and_motion": "O 63%, Nb 32%"}, {"frequency_cm-1": 296, "symmetry": "A2", "area_percent_of_strongest": "<1", "kinetic_energy_and_motion": "O 81%, Nb 17%"}, {"frequency_cm-1": 315, "symmetry": "A1", "area_percent_of_strongest": "<1", "kinetic_energy_and_motion": "O 59%, Nb 36%"}, {"frequency_cm-1": 321, "symmetry": "B1", "area_percent_of_strongest": "<1", "kinetic_energy_and_motion": "O 92%"}, {"frequency_cm-1": 336, "symmetry": "A2", "area_percent_of_strongest": "<1", "kinetic_energy_and_motion": "O 70%, Nb 24%"}, {"frequency_cm-1": 346, "symmetry": "A1", "area_percent_of_strongest": 1, "kinetic_energy_and_motion": "O 88%; bends B₂O₅ groups"}, {"frequency_cm-1": 348, "symmetry": "B2", "area_percent_of_strongest": 1, "kinetic_energy_and_motion": "O 64%, Nb 33%"}, {"frequency_cm-1": 384, "symmetry": "B2", "area_percent_of_strongest": "<1", "kinetic_energy_and_motion": "O 75%, Nb 24%"}, {"frequency_cm-1": 527, "symmetry": "B1", "area_percent_of_strongest": "<1", "kinetic_energy_and_motion": "O 68%, B 20%; bends B₂O₅ groups"}, {"frequency_cm-1": 530, "symmetry": "A1", "area_percent_of_strongest": "<1", "kinetic_energy_and_motion": "O 89%; bends B₂O₅ groups"}, {"frequency_cm-1": 548, "symmetry": "A2", "area_percent_of_strongest": "<1", "kinetic_energy_and_motion": "O 70%, B 24%; bends B₂O₅ groups"}, {"frequency_cm-1": 583, "symmetry": "B2", "area_percent_of_strongest": "<1", "kinetic_energy_and_motion": "O 86%; bends B₂O₅ groups"}, {"frequency_cm-1": 637, "symmetry": "B1", "area_percent_of_strongest": "<1", "kinetic_energy_and_motion": "O 82%, B 18%; bends B₂O₅ groups"}, {"frequency_cm-1": 649, "symmetry": "A2", "area_percent_of_strongest": "<1", "kinetic_energy_and_motion": "O 79%, B 18%; bends B₂O₅ groups"}, {"frequency_cm-1": 671, "symmetry": "B1", "area_percent_of_strongest": "<1", "kinetic_energy_and_motion": "B 86%; bends B₂O₅ groups"}, {"frequency_cm-1": 671, "symmetry": "A2", "area_percent_of_strongest": "<1", "kinetic_energy_and_motion": "B 86%; bends B₂O₅ groups"}, {"frequency_cm-1": 674, "symmetry": "B2", "area_percent_of_strongest": 5, "kinetic_energy_and_motion": "O 79%; stretches Nb–O"}, {"frequency_cm-1": 678, "symmetry": "A1", "area_percent_of_strongest": 100, "kinetic_energy_and_motion": "O 91%; stretches Nb–O"}, {"frequency_cm-1": 696, "symmetry": "A1", "area_percent_of_strongest": "<1", "kinetic_energy_and_motion": "B 74%, O 26%; bends B₂O₅ groups"}, {"frequency_cm-1": 700, "symmetry": "B2", "area_percent_of_strongest": "<1", "kinetic_energy_and_motion": "B 59%, O 40%; bends B₂O₅ groups"}, {"frequency_cm-1": 725, "symmetry": "A1", "area_percent_of_strongest": 5, "kinetic_energy_and_motion": "O 87%; bends B₂O₅ groups"}, {"frequency_cm-1": 726, "symmetry": "B2", "area_percent_of_strongest": 2, "kinetic_energy_and_motion": "O 81%, B 18%; bends B₂O₅ groups"}, {"frequency_cm-1": 934, "symmetry": "A1", "area_percent_of_strongest": 2, "kinetic_energy_and_motion": "O 78%, B 22%; stretches B–O symmetrically"}, {"frequency_cm-1": 937, "symmetry": "B2", "area_percent_of_strongest": "<1", "kinetic_energy_and_motion": "O 80%, B 16%; stretches B–O symmetrically"}, {"frequency_cm-1": 1068, "symmetry": "A2", "area_percent_of_strongest": "<1", "kinetic_energy_and_motion": "O 94%; stretches B–O symmetrically"}, {"frequency_cm-1": 1078, "symmetry": "B1", "area_percent_of_strongest": "<1", "kinetic_energy_and_motion": "O 97%; stretches B–O symmetrically"}, {"frequency_cm-1": 1201, "symmetry": "B1", "area_percent_of_strongest": 1, "kinetic_energy_and_motion": "B 60%, O 40%; stretches B–O antisymmetrically"}, {"frequency_cm-1": 1203, "symmetry": "A2", "area_percent_of_strongest": "<1", "kinetic_energy_and_motion": "B 59%, O 40%; stretches B–O antisymmetrically"}, {"frequency_cm-1": 1297, "symmetry": "A2", "area_percent_of_strongest": "<1", "kinetic_energy_and_motion": "B 71%, O 29%; stretches B–O antisymmetrically"}, {"frequency_cm-1": 1304, "symmetry": "B1", "area_percent_of_strongest": "<1", "kinetic_energy_and_motion": "B 74%, O 26%; stretches B–O antisymmetrically"}, {"frequency_cm-1": 1319, "symmetry": "A1", "area_percent_of_strongest": "<1", "kinetic_energy_and_motion": "B 78%, O 22%; stretches B–O antisymmetrically"}, {"frequency_cm-1": 1355, "symmetry": "B2", "area_percent_of_strongest": "<1", "kinetic_energy_and_motion": "B 70%, O 30%; stretches B–O symmetrically"}, {"frequency_cm-1": 1366, "symmetry": "A1", "area_percent_of_strongest": 2, "kinetic_energy_and_motion": "B 65%, O 35%; stretches B–O symmetrically"}, {"frequency_cm-1": 1519, "symmetry": "B2", "area_percent_of_strongest": "<1", "kinetic_energy_and_motion": "B 68%, O 32%; stretches B–O antisymmetrically"}], "optical_modes_by_where_symmetry_allows_them": {"Raman": "13A2", "Raman and infrared": "16A1 + 12B1 + 16B2"}, "mean_electronic_permittivity": 3.23}, "structure": {"cell": {"a": 7.579, "b": 3.996, "c": 9.766}, "sites": [["Cs", "2a", 0, 0.0305, 0], ["Nb", "2a", 0, 0.3859, 0.3897], ["B", "4b", 0.1632, 0.5111, 0.678], ["O", "2a", 0, 0.5346, 0.7439], ["O", "2a", 0, 0.937, 0.3889], ["O", "4b", 0.1765, 0.4408, 0.5429], ["O", "4b", 0.191, 0.4346, 0.2551]], "relaxed_in": "r²SCAN", "starting_structure": "a measured one from the Crystallography Open Database"}, "ground_state": {"method": "r²SCAN", "program": "dft", "energy_above_hull_meV_per_atom": 0, "magnetic_order": "none"}, "notes_on_the_results": {"notes": ["Its lines under 50 cm⁻¹ aren't counted among the strongest, in the shares or in the efficiencies. They lie close to the laser's own line, and their areas go nearly as the inverse square of an unsure frequency. As calculated, and in percent of the strongest line above 50 cm⁻¹, those areas are 1 at 21 and 1 at 40 cm⁻¹.", "In the vibration at 678 cm⁻¹, with the largest move of an atom taken as 0.1 Å, the first-order changes of length include −0.01 to +0.11 Å for Nb–O (1.79 to 2.02 Å long, and changing most at 1.79).", "For the three strongest lines above 50 cm⁻¹, the sites with at least 15% of the kinetic energy are: O2 (88%) in the A1 line at 678 cm⁻¹; O3 (36%), Nb (27%) and O4 (23%) in the A1 line at 262 cm⁻¹; O2 (69%) in the B2 line at 674 cm⁻¹. An element's sites are numbered in the structure's order."]}, "run_times": {"this_property": ["r²SCAN DFPT Γ-point phonons, permittivity and Born charges with their ground state (20 atoms, 36 k-points, further k-points of its own for the field's response): 57 s on 16 vCPUs (AMD EPYC).", "r²SCAN DFPT Raman tensors and χ⁽²⁾ with their ground state (20 atoms, 16 k-points, 84-point k-mesh for the density and further k-points of its own for the field's response): 2.2 min on 16 vCPUs (Intel Xeon).", "Together these used 51 vCPU-minutes."]}}